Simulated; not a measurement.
{"material": "amorphous Si₆₉Zr₂₄B₇ oxynitride with 30% N", "nominal_atomic_percent": {"B": 2.58, "N": 18.92, "O": 44.16, "Si": 25.47, "Zr": 8.86}, "how_its_cells_were_made": "The learned potential PET-MAD-S 1.6 cooled 6 melts of about 100 atoms (starting temperature 4100 to 4400 K) at 110 to 120 K/ps, with its pressure corrected to DFT's, to 45% of their starting temperature, and then to 300 K in a few ps. VASP, in r²SCAN+rVV10 without spin, then relaxed each glass's atoms and volume at 0 K. Springs kept the hot anions from pairing. So fast a quench leaves more disorder than a real glass has, and the composition may really crystallise or unmix.", "cell": "Number 2 of 6. One cell's values scatter about the glass's.", "atoms_in_the_cell": {"B": 2, "N": 18, "O": 44, "Si": 25, "Zr": 9}, "structure": {"method": "A learned potential's quench, last relaxed in r²SCAN+rVV10 by our DFT code.", "cubic_cell_side_angstrom": 10.839, "positions_angstrom": {"B": [[6.82, 10.67, 9.85], [2.55, 6.11, 2.95]], "N": [[8.68, 8.29, 8.44], [2.96, 7.27, 2.3], [0.71, 7.93, 8.41], [6.77, 9.35, 5.01], [5.49, 1.04, 4.68], [2.33, 3.4, 6.97], [1.98, 10.46, 9.26], [1.35, 7.72, 4.91], [8.6, 4.08, 2.68], [5.69, 4.16, 3.26], [7.92, 10.22, 10.64], [3.97, 1.79, 2.21], [3.63, 10.1, 3.42], [1.4, 5.09, 8.81], [3.85, 6.61, 6.22], [6.93, 1.23, 6.61], [2.39, 7.09, 10.58], [4.1, 5.72, 8.85]], "O": [[1.67, 1.15, 0.65], [8.7, 7.77, 2.1], [7.38, 7.65, 10.52], [4.36, 1.2, 7.43], [5.71, 9.92, 9.61], [0.96, 3.21, 4.54], [10.09, 6.03, 4.06], [6.81, 5.72, 1.45], [9.59, 8.6, 4.45], [2.23, 9.73, 6.72], [9.81, 7.09, 6.46], [0.83, 2.06, 9.06], [8.79, 3.8, 10.67], [3.45, 8.43, 8.43], [10.45, 3.66, 7.3], [9.3, 1.35, 7.96], [7.03, 6.14, 4.04], [1.13, 5.59, 6.11], [10.2, 9.69, 6.67], [6.78, 5.55, 6.47], [9.65, 10.2, 1.92], [7.05, 5.42, 9.49], [3.7, 4.71, 0.36], [10.31, 0.43, 10.43], [4.96, 7.17, 0.28], [6.12, 8.27, 2.11], [0.58, 8.16, 1.95], [8.65, 0.31, 4.84], [3.77, 1.87, 10.22], [0.38, 10.57, 4.36], [6.89, 1.06, 9.27], [5.75, 7.68, 7.9], [7.51, 3.25, 8.4], [6.25, 3.29, 0.05], [10.7, 3.22, 1.59], [2.96, 5.55, 4.15], [1.42, 5.55, 2.29], [0.69, 1.43, 6.47], [5.05, 3.39, 6.15], [3.82, 10.42, 0.54], [8.55, 1.65, 1.25], [0.18, 6.33, 0.11], [9.92, 8.6, 10.77], [2.86, 1.38, 4.86]], "Si": [[4.25, 7.11, 7.8], [8.5, 8.72, 10.05], [9.93, 8.63, 1.55], [1.95, 9.13, 8.22], [9.11, 3.19, 1.3], [0.99, 0.74, 10.06], [7.17, 4.95, 2.88], [6.48, 7.18, 0.89], [6.99, 0.16, 5.22], [7.71, 1.7, 8.01], [1.4, 6.93, 1.19], [9.86, 10.13, 5.11], [1.78, 2.36, 5.66], [3.82, 6.19, 10.47], [10.53, 7.26, 4.97], [10.07, 8.3, 7.55], [4.07, 0.9, 3.73], [10.7, 2.09, 7.71], [5.35, 1.8, 6.24], [1.05, 6.59, 9.58], [1.01, 4.5, 7.28], [3.27, 1.1, 0.82], [2.37, 6.45, 5.45], [9.11, 0.27, 0.66], [7.38, 3.91, 9.89]], "Zr": [[4.95, 3.53, 1.51], [4.1, 0.09, 9.06], [3.12, 3.86, 8.84], [7.53, 8.09, 3.78], [5.34, 5.14, 5.25], [7.35, 6.64, 8.0], [2.06, 9.69, 4.79], [10.73, 4.29, 3.25], [4.12, 8.86, 1.88]]}}, "density": {"method": "The volume that VASP's r²SCAN+rVV10 gave after the learned potential's quench.", "known_error": "It was 4% from the measured density (root mean square) in 45 oxide glasses and dense films.", "g_per_cm3": 3.26}, "thermal_conductivity": {"method": "Calculated by the harmonic theory of Allen and Feldman, in r²SCAN+rVV10 without spin, by our plane-wave PAW DFT code. That relaxed the cell's atoms again at its volume, to 0.003 eV/Å, and found its force constants by perturbation theory, at 500 eV and Γ. They were interpolated to 4×4×4 wavevectors, with the long-ranged forces of the Born charges. A mode's diffusivity sums its couplings to the others by the heat flux, and we gave that sum's delta function a Gaussian's standard deviation of 1.5 meV, which is four spacings of the lower half of the modes. The modes have Bose–Einstein statistics, and the structure is frozen at every temperature. Anharmonicity, the long free paths of sound waves, any electrons' heat and a film's interfaces are left out.", "known_error": "It usually reads low, and it failed its check on films. For about 55 bulk oxide glasses at room temperature, it gave a median 0.8 of the measured value, and 0.65 to 1.1 for eight in ten. About a quarter of those were measured as diffusivities, which we multiplied by our own heat capacities. For 19 oxide and nitride films the median was 0.8 too, but that range was 0.5 to 1.6, and it predicted the changes between one laboratory's films no better than assuming none. In–Zn and In–Ga–Zn oxides read 0.45 to 0.75, and no oxide of Hf or Zr could be checked. Other temperatures are nearly unchecked, and the cold values can be much lower still, as Si₃N₄'s was at 100 K.", "at_300_k_w_per_m_k": 0.8, "along_x_y_and_z_at_300_k_w_per_m_k": [0.774, 0.765, 0.861], "by_temperature_w_per_m_k": {"100 K": 0.387, "150 K": 0.54, "200 K": 0.651, "250 K": 0.735, "300 K": 0.8, "400 K": 0.891, "500 K": 0.949, "600 K": 0.986}}, "dielectric_response": {"method": "Perturbation theory in r²SCAN+rVV10 by our DFT code, on a shifted 2×2×2 mesh, with the ions' part from the harmonic modes at Γ. One soft mode can dominate that part in a cell.", "known_error": "These weren't themselves checked against measurements. In 356 oxide cells both constants were a median 2% above those of a method in VASP, whose static constant erred by about 25% against measured oxides. That one was 1.6 to 1.8 times too high for five of nine films with much La or Zr, and only 0.4 to 0.6 of the four highest measured constants, those of Nb₂O₅, SrTa₂O₆, LaLuO₃ and a bismuth borate.", "electronic_dielectric_constant": 3.33, "static_dielectric_constant": 8.47, "mean_born_charges_e": {"B": 2.23, "N": -2.35, "O": -1.95, "Si": 3.35, "Zr": 4.43}}, "run_times": ["r²SCAN+rVV10 relaxation, perturbation theory with a field and Allen–Feldman sums in our DFT code (98 atoms): 402 s on 16 vCPUs (AMD EPYC)."]}